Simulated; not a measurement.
{"material": "amorphous B₀.₆Al₀.₄O₁.₅ on SiGe", "family": "amorphous insulators on silicon, germanium and other cubic channels", "design": {"channel": "SiGe", "host": "B", "guest": "Al", "share": 0.4, "nitrogen": 0}, "what": "one cell of amorphous B₀.₆Al₀.₄O₁.₅", "formula": "Al20B30O75", "method": "Quenched from the melt with the learned potential PET-MAD, which also gave the vibrations, and relaxed with its cell in r²SCAN (our DFT code). The gap with vibrations is from one snapshot, so its difference from the gap at rest is noisy. A gap is at Γ. It passes over one filled level for every 20 anions, and up to as many empty ones that are spread over fewer than ten atoms. The optical permittivity is from r²SCAN in VASP.", "check_against_measurements": {"summary": "This method failed its check, against internal photoemission from one group on 12 channels and photoemission from seven groups on silicon. Between channels, a change in the insulator's conduction edge over the channel's valence edge was 0.68 eV off (root mean square), where 0.5 was allowed and predicting no change gives 0.70. A change of insulator was 0.69 eV off for electrons, against 0.64, and 0.87 for holes, against 0.92. Without silica, both were about twice as far off as predicting no change. Against internal photoemission, the conduction edges of insulators other than silica lay 0.5 eV too low on silicon, on average, and 0.5 eV too high on germanium. Barriers for holes were 0.7 eV too high on average, and Al₂O₃'s and HfO₂'s on silicon 0.9 to 2.3 eV too high. Nine of the alloy channels weren't compared, SiGe among them. The channel's gap, which the barrier for electrons subtracts, is unchecked, as are the density, the permittivity and the bonds.", "properties": {}}, "caveats": ["By our own rule, a cell is partly crystallised if its cations' strongest Bragg peak is over half a perfect crystal's. Glassy ones have 0.15 to 0.4 of it, and some lie between.", "The hybrid's gaps of these glasses can miss those of real films by about 2 eV either way. Silica's is 9.9 eV against a measured 8.9 (Afanas'ev and Stesmans, 2000)."], "quench_ps": 14.4, "partly_crystallised": false, "density_g_cm3": 1.963, "optical_permittivity_zz": 2.083, "gap_ev": {"r2scan": 5.55, "hse06": 6.627, "dielectric_dependent_pbe0": 9.692, "dielectric_dependent_pbe0_with_vibrations": 9.185}, "cations": {"Al": {"anions_around": 4.3, "median_bond_angstrom": 1.788}, "B": {"anions_around": 3.0, "median_bond_angstrom": 1.365}}, "largest_force_left_ev_angstrom": 0.024, "structure_from_learned_potential": {"lattice_angstrom": [[12.004, 0.0, 0.0], [0.0, 12.004, 0.0], [0.0, 0.0, 12.004]], "sites_fractional": [["O", 0.7607, 0.2132, 0.2493], ["O", 0.0017, 0.7813, 0.4776], ["B", 0.5797, 0.2372, 0.8985], ["O", 0.9902, 0.6542, 0.6789], ["B", 0.7482, 0.2309, 0.5847], ["O", 0.1626, 0.7384, 0.3596], ["O", 0.6238, 0.3331, 0.9439], ["Al", 0.7007, 0.6051, 0.5188], ["Al", 0.307, 0.0163, 0.771], ["O", 0.5897, 0.8928, 0.6629], ["O", 0.1853, 0.0447, 0.6791], ["O", 0.7576, 0.5293, 0.4097], ["B", 0.7451, 0.9755, 0.4391], ["Al", 0.0517, 0.6519, 0.4101], ["O", 0.5796, 0.6928, 0.5054], ["Al", 0.0392, 0.3724, 0.3284], ["O", 0.9275, 0.6102, 0.3547], ["B", 0.6972, 0.4194, 0.6614], ["O", 0.0731, 0.5672, 0.9076], ["Al", 0.7591, 0.0938, 0.92], ["O", 0.1134, 0.5883, 0.5388], ["O", 0.8976, 0.594, 0.9855], ["O", 0.6222, 0.135, 0.9091], ["B", 0.924, 0.2218, 0.4679], ["O", 0.4733, 0.7451, 0.8241], ["O", 0.8575, 0.2026, 0.5571], ["Al", 0.7487, 0.8789, 0.9482], ["O", 0.9951, 0.0765, 0.7373], ["O", 0.7721, 0.732, 0.5605], ["O", 0.4235, 0.9738, 0.8659], ["O", 0.0127, 0.2994, 0.4693], ["Al", 0.6471, 0.8129, 0.5626], ["B", 0.6465, 0.4143, 0.8673], ["O", 0.426, 0.449, 0.2625], ["O", 0.2545, 0.3478, 0.878], ["O", 0.7944, 0.7609, 0.0126], ["Al", 0.2961, 0.7413, 0.0693], ["B", 0.2938, 0.4329, 0.9442], ["O", 0.116, 0.4962, 0.3737], ["O", 0.2677, 0.5417, 0.9148], ["B", 0.6736, 0.5091, 0.1338], ["O", 0.1971, 0.2032, 0.0035], ["B", 0.9788, 0.6319, 0.9169], ["B", 0.0396, 0.5652, 0.6341], ["O", 0.1413, 0.9155, 0.303], ["O", 0.0773, 0.9995, 0.5156], ["B", 0.1716, 0.8058, 0.2665], ["O", 0.9822, 0.1526, 0.0632], ["B", 0.0097, 0.7536, 0.7427], ["O", 0.8512, 0.2017, 0.927], ["B", 0.0863, 0.1238, 0.7011], ["O", 0.4589, 0.862, 0.4042], ["Al", 0.4971, 0.8784, 0.7696], ["B", 0.1777, 0.6077, 0.9222], ["O", 0.4823, 0.2562, 0.8375], ["O", 0.7265, 0.3432, 0.581], ["O", 0.1553, 0.0824, 0.1991], ["O", 0.3708, 0.8568, 0.022], ["O", 0.8955, 0.4199, 0.3073], ["O", 0.0182, 0.4585, 0.6561], ["O", 0.6858, 0.3777, 0.7678], ["B", 0.3168, 0.8368, 0.6038], ["B", 0.4695, 0.3594, 0.4921], ["O", 0.829, 0.9408, 0.5027], ["O", 0.3536, 0.7414, 0.5654], ["O", 0.3048, 0.1631, 0.8368], ["Al", 0.1101, 0.8723, 0.4426], ["B", 0.2485, 0.2406, 0.9145], ["O", 0.0087, 0.9385, 0.9228], ["O", 0.9084, 0.1711, 0.3683], ["O", 0.9749, 0.7328, 0.8634], ["B", 0.9019, 0.2319, 0.0229], ["B", 0.8027, 0.1453, 0.325], ["O", 0.3593, 0.8996, 0.6884], ["Al", 0.9493, 0.0051, 0.0458], ["B", 0.524, 0.9451, 0.4383], ["Al", 0.4451, 0.7242, 0.4537], ["O", 0.2396, 0.937, 0.8898], ["O", 0.6127, 0.8544, 0.8995], ["O", 0.1967, 0.786, 0.164], ["O", 0.2245, 0.8897, 0.5489], ["B", 0.5489, 0.7576, 0.9047], ["O", 0.4596, 0.4579, 0.4571], ["O", 0.1998, 0.4045, 0.5322], ["Al", 0.1147, 0.2007, 0.1255], ["B", 0.4111, 0.1855, 0.7903], ["O", 0.1933, 0.7202, 0.9544], ["Al", 0.888, 0.8207, 0.56], ["B", 0.8562, 0.5235, 0.3577], ["O", 0.7931, 0.9742, 0.8332], ["O", 0.4789, 0.2664, 0.5358], ["O", 0.9281, 0.8422, 0.7004], ["B", 0.1555, 0.4913, 0.4811], ["O", 0.3647, 0.6299, 0.1144], ["O", 0.0943, 0.3078, 0.2175], ["O", 0.6921, 0.4259, 0.2014], ["O", 0.3602, 0.4101, 0.0305], ["O", 0.6794, 0.5254, 0.6357], ["O", 0.1095, 0.2288, 0.6792], ["O", 0.8808, 0.3233, 0.0827], ["O", 0.6272, 0.5251, 0.8887], ["Al", 0.5278, 0.1336, 0.5847], ["Al", 0.0841, 0.3419, 0.5986], ["Al", 0.9324, 0.9596, 0.7913], ["O", 0.4933, 0.044, 0.4781], ["B", 0.4281, 0.5133, 0.3519], ["O", 0.5665, 0.5145, 0.0803], ["O", 0.6696, 0.1538, 0.6065], ["O", 0.4074, 0.6212, 0.3623], ["O", 0.0085, 0.949, 0.1639], ["O", 0.6434, 0.9134, 0.4475], ["O", 0.7458, 0.5923, 0.1059], ["O", 0.4283, 0.1185, 0.6992], ["Al", 0.4171, 0.5007, 0.1276], ["Al", 0.8085, 0.3425, 0.2058], ["O", 0.7418, 0.0562, 0.3614], ["O", 0.7995, 0.9963, 0.0323], ["Al", 0.1221, 0.8398, 0.889], ["B", 0.1614, 0.9826, 0.5849], ["B", 0.5838, 0.5754, 0.9803], ["B", 0.8109, 0.6526, 0.0328], ["B", 0.3474, 0.9192, 0.9356], ["B", 0.0991, 0.99, 0.2157], ["O", 0.5649, 0.6837, 0.9889], ["O", 0.1152, 0.805, 0.7479]]}, "structure_after_r2scan": {"lattice_angstrom": [[11.87, -0.023, 0.278], [-0.023, 11.977, -0.234], [0.278, -0.234, 12.29]], "sites_fractional": [["O", 0.7472, 0.2261, 0.2746], ["O", 0.0118, 0.7843, 0.4861], ["B", 0.5778, 0.2396, 0.8977], ["O", 0.9933, 0.6566, 0.6759], ["B", 0.7442, 0.2334, 0.5813], ["O", 0.1691, 0.74, 0.3551], ["O", 0.625, 0.3376, 0.9364], ["Al", 0.704, 0.6076, 0.528], ["Al", 0.3032, 0.0126, 0.7742], ["O", 0.5887, 0.8951, 0.6665], ["O", 0.1888, 0.0458, 0.6802], ["O", 0.7582, 0.5315, 0.416], ["B", 0.7503, 0.9771, 0.4433], ["Al", 0.0613, 0.6528, 0.4163], ["O", 0.5817, 0.6913, 0.5136], ["Al", 0.0416, 0.3721, 0.3294], ["O", 0.9346, 0.6115, 0.3688], ["B", 0.6984, 0.4224, 0.6599], ["O", 0.0757, 0.5659, 0.8868], ["Al", 0.7549, 0.0966, 0.9271], ["O", 0.1226, 0.5889, 0.5367], ["O", 0.8951, 0.594, 0.9659], ["O", 0.6184, 0.1379, 0.9131], ["B", 0.9251, 0.2266, 0.4656], ["O", 0.471, 0.7411, 0.8238], ["O", 0.8577, 0.209, 0.5554], ["Al", 0.7437, 0.8813, 0.9448], ["O", 0.9973, 0.0829, 0.743], ["O", 0.7754, 0.7374, 0.5648], ["O", 0.4182, 0.9715, 0.8661], ["O", 0.0163, 0.302, 0.466], ["Al", 0.6482, 0.8153, 0.5645], ["B", 0.6529, 0.4164, 0.8628], ["O", 0.4251, 0.4477, 0.2495], ["O", 0.246, 0.344, 0.8901], ["O", 0.7946, 0.765, 0.0007], ["Al", 0.2884, 0.7394, 0.0643], ["B", 0.2935, 0.4322, 0.947], ["O", 0.1233, 0.4941, 0.3738], ["O", 0.2697, 0.5401, 0.9171], ["B", 0.6771, 0.5186, 0.13], ["O", 0.1975, 0.1959, 0.0111], ["B", 0.9808, 0.6317, 0.9009], ["B", 0.0453, 0.5667, 0.6304], ["O", 0.1187, 0.9084, 0.2992], ["O", 0.0908, 0.0065, 0.5157], ["B", 0.1604, 0.8008, 0.2618], ["O", 0.9775, 0.1479, 0.0709], ["B", 0.0151, 0.7581, 0.7359], ["O", 0.8515, 0.201, 0.9406], ["B", 0.0888, 0.127, 0.6985], ["O", 0.4654, 0.8522, 0.4119], ["Al", 0.4939, 0.8739, 0.7713], ["B", 0.1784, 0.6055, 0.9141], ["O", 0.481, 0.2547, 0.8399], ["O", 0.7172, 0.3447, 0.5756], ["O", 0.1441, 0.0716, 0.1985], ["O", 0.3583, 0.8594, 0.0197], ["O", 0.8983, 0.4224, 0.3126], ["O", 0.023, 0.4602, 0.6504], ["O", 0.6917, 0.3788, 0.7625], ["B", 0.3153, 0.8324, 0.6057], ["B", 0.4685, 0.3466, 0.4852], ["O", 0.8354, 0.9447, 0.5024], ["O", 0.3497, 0.734, 0.5668], ["O", 0.3017, 0.1606, 0.8412], ["Al", 0.118, 0.8758, 0.4418], ["B", 0.2451, 0.2365, 0.9231], ["O", 0.0031, 0.9403, 0.9213], ["O", 0.9072, 0.1779, 0.3665], ["O", 0.9816, 0.7363, 0.8579], ["B", 0.8993, 0.2288, 0.0358], ["B", 0.7971, 0.153, 0.3351], ["O", 0.3562, 0.8932, 0.6916], ["Al", 0.9404, 0.0018, 0.047], ["B", 0.5278, 0.9393, 0.4435], ["Al", 0.4492, 0.716, 0.4591], ["O", 0.2321, 0.9364, 0.8908], ["O", 0.6098, 0.8527, 0.8964], ["O", 0.1809, 0.7784, 0.1593], ["O", 0.2328, 0.8908, 0.5467], ["B", 0.5457, 0.7554, 0.9015], ["O", 0.4693, 0.4357, 0.435], ["O", 0.2075, 0.4037, 0.5235], ["Al", 0.1117, 0.1915, 0.1306], ["B", 0.4101, 0.1827, 0.7938], ["O", 0.1901, 0.7186, 0.9491], ["Al", 0.8916, 0.828, 0.5636], ["B", 0.8609, 0.5258, 0.3668], ["O", 0.7917, 0.978, 0.8366], ["O", 0.4697, 0.2626, 0.5418], ["O", 0.9337, 0.8476, 0.7007], ["B", 0.1635, 0.4899, 0.4765], ["O", 0.36, 0.6343, 0.114], ["O", 0.0984, 0.3026, 0.2205], ["O", 0.6951, 0.4438, 0.2022], ["O", 0.3648, 0.4139, 0.0252], ["O", 0.6853, 0.5301, 0.6416], ["O", 0.1115, 0.2286, 0.666], ["O", 0.8766, 0.3191, 0.0996], ["O", 0.639, 0.5282, 0.8889], ["Al", 0.5243, 0.1322, 0.5858], ["Al", 0.0891, 0.3415, 0.5909], ["Al", 0.9341, 0.9656, 0.7947], ["O", 0.4932, 0.0396, 0.4812], ["B", 0.4341, 0.5022, 0.3439], ["O", 0.5707, 0.5201, 0.0775], ["O", 0.667, 0.154, 0.603], ["O", 0.4158, 0.6092, 0.3701], ["O", 0.9936, 0.9419, 0.1595], ["O", 0.6491, 0.9115, 0.4528], ["O", 0.7483, 0.6017, 0.0974], ["O", 0.4283, 0.1147, 0.7029], ["Al", 0.4162, 0.5063, 0.1232], ["Al", 0.8011, 0.349, 0.22], ["O", 0.7434, 0.0584, 0.3701], ["O", 0.7893, 0.998, 0.0329], ["Al", 0.1166, 0.8351, 0.885], ["B", 0.1708, 0.9859, 0.5841], ["B", 0.5882, 0.5781, 0.9792], ["B", 0.811, 0.6572, 0.0194], ["B", 0.3384, 0.9194, 0.9354], ["B", 0.0826, 0.9812, 0.2131], ["O", 0.5588, 0.6848, 0.9843], ["O", 0.1222, 0.8077, 0.7428]]}, "run_times": ["r²SCAN and HSE06 on the channel's crystal in our DFT code (8 atoms): 40 s on 16 vCPUs (AMD EPYC).", "melt, quench and vibrations of the glass with PET-MAD, 6 runs (125 atoms): 2,730 to 4,845 s each on 4 vCPUs (AMD EPYC).", "r²SCAN relaxation of the glass in our DFT code, 6 runs (125 atoms): 120 to 436 s each on 16 vCPUs (AMD EPYC, Intel Xeon).", "levels of the glass in our DFT code, once with HSE06 and twice with dielectric-dependent PBE0, 6 runs (125 atoms): 251 to 324 s each on 16 vCPUs (AMD EPYC, Intel Xeon).", "melt and quench of the insulator on the channel with PET-MAD, 10 runs (254 atoms): 1,006 to 1,495 s each on 16 vCPUs (AMD EPYC).", "r²SCAN relaxation of the stack in our DFT code, 10 runs (254 atoms): 217 to 470 s each on 16 vCPUs (AMD EPYC, Intel Xeon)."]}